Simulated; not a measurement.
{"formula": "C14H17BrCl2N2S", "space_group": "P-1", "property": "effective masses", "method": {"name": "r²SCAN+rVV10 without spin–orbit coupling or phonons, as the bare bands' conductivity masses, averaged over each edge's carriers at 300 K", "program": "The DFT code and BoltzTraP2 26.3.1"}, "notes": ["A carrier's mass is the harmonic mean over directions.", "The distance to the next band is the least at one k-point, among the states within 0.1 eV of the edge.", "A density-of-states mass gives the effective density of states at 300 K, and can lie under the conductivity mass where a band isn't parabolic.", "Values are capped at 50 mₑ. A heavier mass is only rough, and the interpolation's noise can make it far too light.", "Coordinates of k are in the reciprocal axes of the conventional cell.", "The remaining notes are on the crystal's structure and ground state.", "In a crystal of molecules, the gap in r²SCAN+rVV10 was typically 35 to 45% narrower than by G₀W₀ in our tests."], "values": {"electron_mass_mₑ": 5.7, "electron_masses_by_direction_mₑ": {"at 9° from [1−10]": 3.1, "at 25° from the normal to the bc plane": 6.4, "at 13° from c": 19}, "electron_density_of_states_mass_mₑ": 5.2, "effective_density_of_conduction_states_at_300_K_per_cm3": 3e+20, "conduction_bottom_at": "zone-boundary point k = (0, 0.5, −0.5)", "distance_to_the_next_conduction_band_eV": 0.02, "hole_mass_mₑ": 17, "hole_masses_by_direction_mₑ": {"at 11° from c": 11, "at 11° from a": 14, "at 6° from the normal to the ac plane": "over 50"}, "hole_density_of_states_mass_mₑ": 12, "effective_density_of_valence_states_at_300_K_per_cm3": 1.1e+21, "valence_top_at": "zone-boundary point k = (0, 0.5, 0)", "distance_to_the_next_valence_band_eV": 0.0}, "structure": {"cell": {"a": 8.658, "b": 9.304, "c": 11.606, "alpha": 103.27, "beta": 90.19, "gamma": 117.27}, "sites": [["C", "2i", -0.0034, 0.8131, 0.5532], ["C", "2i", 0.0146, 0.4376, 0.7224], ["C", "2i", 0.0464, 0.82, 0.4395], ["C", "2i", 0.0736, 0.3101, 0.6687], ["C", "2i", 0.0854, 0.5722, 0.8186], ["C", "2i", 0.1044, 0.9287, 0.6555], ["C", "2i", 0.16, 0.4105, 0.2405], ["C", "2i", 0.2087, 0.9517, 0.4323], ["C", "2i", 0.2355, 0.7343, 0.0252], ["C", "2i", 0.2562, 0.6522, 0.9], ["C", "2i", 0.2669, 0.0534, 0.6434], ["C", "2i", 0.3172, 0.5249, 0.9101], ["C", "2i", 0.3215, 0.068, 0.5326], ["C", "2i", 0.3953, 0.7873, 0.8475], ["H", "2i", 0.0152, 0.7609, 0.9035], ["H", "2i", 0.0823, 0.2488, 0.7365], ["H", "2i", 0.0632, 0.9264, 0.7434], ["H", "2i", 0.1326, 0.2838, 0.4405], ["H", "2i", 0.1326, 0.644, 0.0642], ["H", "2i", 0.2046, 0.3731, 0.6424], ["H", "2i", 0.2069, 0.8376, 0.0274], ["H", "2i", 0.2177, 0.4199, 0.9395], ["H", "2i", 0.2357, 0.2366, 0.1739], ["H", "2i", 0.3531, 0.4753, 0.8263], ["H", "2i", 0.3581, 0.7866, 0.0831], ["H", "2i", 0.3624, 0.3875, 0.306], ["H", "2i", 0.3585, 0.8836, 0.8417], ["H", "2i", 0.413, 0.7323, 0.758], ["H", "2i", 0.4342, 0.5873, 0.9756], ["H", "2i", 0.4448, 0.1701, 0.5238], ["H", "2i", 0.4796, 0.1515, 0.095], ["N", "2i", 0.0165, 0.3463, 0.1628], ["N", "2i", 0.2719, 0.3487, 0.2335], ["S", "2i", 0.1781, 0.5819, 0.346], ["Br", "1a", 0, 0, 0], ["Br", "1h", 0.5, 0.5, 0.5], ["Cl", "2i", 0.2733, 0.9763, 0.2938], ["Cl", "2i", 0.4031, 0.1993, 0.7702]], "relaxed_in": "r²SCAN+rVV10", "starting_structure": "a measured one from the Crystallography Open Database"}, "ground_state": {"method": "r²SCAN+rVV10", "program": "dft", "energy_above_hull_meV_per_atom": 181, "magnetic_order": "none"}, "notes_on_the_results": {"notes": ["Holes, whose edge lies at the zone-boundary point k = (0, 0.5, 0): 10.7 mₑ at 11° from c, 13.6 at 11° from a and 140 at 6° from the normal to the ac plane, with a harmonic mean of 17.2. Their density-of-states mass, with all bands and valleys, is 12.1 mₑ. At the edge's own wavevector, the next band lies 0.13 eV lower. Among the states within 0.1 eV of the edge, that vertical distance falls to zero."], "on_the_method": {"known_error": "We have no test on crystals of molecules or on bands as narrow as its electrons' and holes', whose masses depend strongly on the functional, and whose real carriers often hop as small polarons."}}, "run_times": {"this_property": ["r²SCAN+rVV10 single point with band energies, 4 runs (74 atoms, 18 k-points): from 82 s (bands at 42 k-points) to 3.1 min (bands at 320 k-points) on 16 vCPUs (Intel Xeon), summing to 9.3 min.", "BoltzTraP2, band interpolation and Boltzmann transport (74 atoms, 11 bands, 294 irreducible k-points): 4 s on 4 vCPUs (AMD EPYC).", "Together these used 2.5 vCPU-hours."]}}